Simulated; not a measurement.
{"step": "CH3OH* → CH2OH* + H*", "covered_by": "Cl*, 10 in the cell, or 8.9 a nm²", "face": "Mo(110)", "about": "Part of a network of reactions for the thermal atomic layer deposition of Mo on itself. The slab was cut from the crystal at rev-vdW-DF2's lattice (a = 3.149 Å), and is 6.7 Å thick, with its lowest 50% of atoms held. In rev-vdW-DF2's tests of this slab with Cl, CO and an adatom, a finer k-mesh than the energies' moved an energy of adsorption by up to 0.03 eV (1.5%), a wider cell (where the site was the same) by 0.02 eV (0.8%), and more held layers by 0.02 eV (0.9%), where the percentages are of those energies' mean size. ", "method": "Plane-wave PAW DFT in our DFT code. rev-vdW-DF2 made the structures and vibrations, from starts that learned potentials proposed, and r²SCAN+rVV10, optB88-vdW and RPBE are single points on those structures. optB88-vdW is close kin to rev-vdW-DF2, so their agreement shows little. RPBE has no dispersion, so it binds large fragments too weakly, to the slab and to each other. A star marks what is adsorbed. Energies are electronic, with no zero-point energy unless they say so. PET-MAD ran with D3 dispersion. The slab is Mo64, with its lowest 32 atoms held, in a cell of 1.12 nm² by 25 Å, with a dipole correction. Its k-mesh is 2×2 shifted for structures and 3×3 for energies, which are extrapolated from a Gaussian smearing of 0.2 eV. Each energy had a search for lower electronic states. rev-vdW-DF2's also tested for a magnet, and the other methods have spin only where it found one. In a bond or a structure the slab's atoms are marked (s) and the layer's (l), and z is from the slab's highest atom under the layer alone. Atoms count as bonded within 1.22 times the sum of their covalent radii plus 0.1 Å, and hollows of different stacking aren't told apart. Wavenumbers are with the slab held still, so by the reduced mass the stretch of a bond to one of its atoms is too low, by up to about half where that atom is much the lighter. The layer is held still too, so the stretch of a heavy atom's bond to one of its light atoms can be several times too low. The layer's copies are spectators, and whatever the equation names is added to them. Every structure has that same count, which stay whole on the slab but are arranged anew, and its energy is taken against the layer alone, as its own search arranged it, which needn't be the lowest way. What is added can squeeze the spectators into the rest of a small cell, which can cost more than on a wide face at this coverage. Only a metal atom that is added, bare or in a complex, may bond to spectators, and not if one of its ligands is their like. Any other bond to one counts as another species, and so as another step. Whether such a layer would form, or last at a process's temperature, isn't tested here. Each reactant and product is at its lowest found, in a cell of its own with the whole layer.", "the_layer_alone_in_rev-vdW-DF2": {"copies_by_their_bonds": {"Cl to 3 Mo": 10}}, "search": "The learned potential PET-MAD began 18 scans and 40 guesses with the bonds half made, tried tops in 112 further arrangements of the spectators, and refined the lowest. DFT tried 3 of its lowest paths, and a lower one may exist. Moves between sites, of the spectators too, are taken to be faster than the step.", "known_errors": ["Against 15 barriers of small molecules on Ru, Rh, Ir and NiAl, derived from measurements (three are those of functionals that match molecular beams, one of them RPBE), the mean absolute error was 0.41 eV (46% of the mean size) in rev-vdW-DF2, 0.50 (55%) in r²SCAN+rVV10, 0.35 (39%) in optB88-vdW and 0.16 (18%) in RPBE. On average rev-vdW-DF2 put the 7 from the gas 0.56 eV (77%) too low, the 5 splittings on the surface 0.29 eV (31%) too low and the 3 recombinations 0.28 eV (22%) too high. In rev-vdW-DF2, 29 differences between them of over 0.2 eV (0.87 on average) were 58% off, and 86% had the right sign. So rev-vdW-DF2 missed our pass mark (0.2 eV and 25%, with differences under 50% off and 85% right in sign). RPBE met it. Trends between faces are barely tested. No measured case had a halogen, a precursor or a large ligand, or was on Mo or a silicide.", "That check is of clean faces. Among spectators only two values were checked, water's binding among O on Ru and CO's barrier to burning among O on Rh (with 0.44 of a layer, against the measured 0.5), and the mean absolute error was 0.18 eV (20% of the mean size) in rev-vdW-DF2, 0.33 (37%) in r²SCAN+rVV10, 0.18 (21%) in optB88-vdW and 0.27 (30%) in RPBE. These are too few for a pass.", "A lower arrangement may exist. A fragment that is no step's reactant has seldom had such a start.", "Of 161 random states and tops on covered faces, a search twice as long from another seed found one lower by over 0.1 eV for 29 (18%), by 1.12 eV at most, and only a higher one for 25. It found one for 1 of the 2 that had none.", "In 14 random cases with no spin in the narrower cells, VASP's r²SCAN+rVV10 gave the saddles' heights over their two ends within 0.008 eV of this program's on average (1.0% of their mean size), and 0.04 eV at worst."], "outcome": "The top is a saddle that was converged on DFT's forces, with a negative curvature along its mode. DFT relaxations from its two sides gave the structures before and after it. Those could stop at 0.05 eV/Å, so either may be a shelf and no true minimum.", "top_above_the_reactants_eV": {"covered": {"rev-vdW-DF2": 1.52, "r²SCAN+rVV10": 1.42, "optB88-vdW": 1.65, "RPBE": 2.31, "range": "0.89 eV, 52% of their mean size (0.23 eV without RPBE)"}, "clean": {"rev-vdW-DF2": 0.69, "r²SCAN+rVV10": 0.72, "optB88-vdW": 0.78, "RPBE": 0.91}}, "top_above_the_free_molecule_eV": {"covered": {"rev-vdW-DF2": 1.32, "r²SCAN+rVV10": 1.18, "optB88-vdW": 1.4, "RPBE": 2.44, "range": "1.26 eV, 79% of their mean size (0.22 eV without RPBE)", "signs": "agree"}, "clean": {"rev-vdW-DF2": -0.15, "r²SCAN+rVV10": -0.25, "optB88-vdW": -0.09, "RPBE": 0.63}}, "top_above_the_products_eV": {"covered": {"rev-vdW-DF2": 0.52, "r²SCAN+rVV10": 0.53, "optB88-vdW": 0.53, "RPBE": 0.26, "range": "0.27 eV, 59% of their mean size (0.01 eV without RPBE)"}, "clean": {"rev-vdW-DF2": 1.25, "r²SCAN+rVV10": 1.38, "optB88-vdW": 1.25, "RPBE": 1.17}}, "reaction_energy_eV": {"covered": {"rev-vdW-DF2": 1.0, "r²SCAN+rVV10": 0.88, "optB88-vdW": 1.13, "RPBE": 2.05, "range": "1.17 eV, 92% of their mean size (0.25 eV without RPBE)", "signs": "agree"}, "clean": {"rev-vdW-DF2": -0.56, "r²SCAN+rVV10": -0.66, "optB88-vdW": -0.47, "RPBE": -0.26}}, "rise_of_the_top_from_the_clean_face_eV": {"rev-vdW-DF2": 1.47, "r²SCAN+rVV10": 1.43, "optB88-vdW": 1.49, "RPBE": 1.81, "range": "0.38 eV, 25% of their mean size (0.06 eV without RPBE)", "signs": "agree"}, "rates": {"about": "By transition-state theory, at kT/h over the highest in free energy of the top and the two sides, with no tunnelling, diffusion or count of equivalent paths. Where two fragments meet, a constant is per site, and is to be multiplied by both coverages. The adsorbate's atoms vibrate harmonically on a rigid slab, with imaginary modes and those under 50 cm⁻¹ raised to that, which understates the entropy of what is loosely bound. They leave out the layer's own vibrations and the entropy of its arrangements.", "°C": [200, 300, 400], "forward": {"rev-vdW-DF2_zero_point_change_to_the_top_eV": -0.13, "rev-vdW-DF2_prefactor_over_the_top_at_300_°C_per_s": "2.3e+10", "log10_rate_constant_per_s": {"rev-vdW-DF2": [-4.4, -1.9, -0.1], "r²SCAN+rVV10": [-3.4, -1.0, 0.7], "optB88-vdW": [-5.9, -3.1, -1.1], "RPBE": [-12.9, -8.8, -6.0], "range": [9.5, 7.8, 6.7], "range_without_RPBE": [2.5, 2.1, 1.8]}}, "backward": {"rev-vdW-DF2_zero_point_change_to_the_top_eV": -0.05, "rev-vdW-DF2_prefactor_over_the_top_at_300_°C_per_s": "5.5e+13", "log10_rate_constant_per_s": {"rev-vdW-DF2": [8.7, 9.6, 10.3], "r²SCAN+rVV10": [8.5, 9.5, 10.2], "optB88-vdW": [8.6, 9.6, 10.3], "RPBE": [11.4, 11.9, 12.2], "range": [2.9, 2.4, 2.0], "range_without_RPBE": [0.2, 0.1, 0.1]}}, "from_the_gas": {"about": "Of an ideal gas that is trapped at every collision, and then either leaves or takes this step, on 15 sites a nm². It assumes a free way to where the path begins, which may be a ready hole in the layer, so the real chance may be orders of magnitude lower.", "collisions_per_site_and_s_at_10_Pa": [14000.0, 13000.0, 12000.0], "log10_chance_per_collision_if_the_way_in_is_free": {"rev-vdW-DF2": [-17.3, -14.8, -13.1], "r²SCAN+rVV10": [-15.7, -13.6, -12.1], "optB88-vdW": [-18.1, -15.5, -13.7], "RPBE": [-29.2, -24.7, -21.5], "range": [13.5, 11.1, 9.4], "range_without_RPBE": [2.4, 1.9, 1.6]}}}, "in_rev-vdW-DF2": {"apart": {"CH3OH*": "it lies clear of the slab", "CH2OH*": "C to 1 Mo; O to 1 Mo", "H*": "H to 3 Mo"}, "along_the_path": {"before": {"eV_against_the_top_on_the_structures_mesh": -1.25, "parting_C1–H2_Å": 1.1, "bonded": "it lies clear of the slab"}, "top": {"eV_against_the_top_on_the_structures_mesh": 0.0, "parting_C1–H2_Å": 1.69, "bonded": "C to 1 Mo; H to 2 Mo"}, "after": {"eV_against_the_top_on_the_structures_mesh": -0.09, "parting_C1–H2_Å": 2.12, "bonded": "C to 1 Mo; H to 3 Mo"}}, "at_the_top": {"bonds_to_the_slab_Å": {"C1–Mo(s)": [2.48], "H2–Mo(s)": [1.8, 2.05]}, "own_bonds_Å": {"C1–H3": 1.1, "C1–H4": 1.09, "C1–O5": 1.39, "O5–H6": 0.98}, "bader_charge_e": -0.33, "bader_charges_e": {"C1": 0.35, "H2": -0.25, "H3": 0.05, "H4": 0.04, "O5": -1.06, "H6": 0.55}, "work_function_eV": {"the_layer_alone": 4.63, "with_it": 4.51}, "wavenumbers_cm-1": "673i 92 127 165 264 322 403 572 786 1006 1050 1186 1325 1425 1685 2979 3052 3584", "to_the_nearest_spectators_Å": ["H4–Cl(l) 2.50", "H2–Cl(l) 2.65", "C1–Cl(l) 2.99"], "structure_Å": "C1 0.00 0.00 2.30; H2 -0.65 0.68 0.89; H3 0.13 -1.07 2.51; H4 -0.96 0.34 2.70; O5 1.08 0.71 2.82; H6 0.87 1.66 2.79; Mo(s) 0.52 -0.27 -0.10; Mo(s) -0.35 2.31 -0.31; Cl(l) -3.28 0.49 1.75; Cl(l) -1.38 3.05 1.81; Cl(l) 2.38 -1.57 1.40"}}, "notes": ["CH3OH* is bound differently on the clean face (O to 1 Mo), so the two faces' values are of unlike states.", "In RPBE the reactant lies above the free molecule at this structure, so barriers and rates from that state mean little there."], "run_times": ["a search for a fragment's layers with the learned potential PET-MAD (80 atoms): 1,005 s on 16 vCPUs (AMD EPYC).", "anneals by molecular dynamics, and relaxations with a learned potential, and not DFT (74 atoms): 76 s on one shared H100.", "relaxations with a learned potential, and not DFT (74 atoms): 2 s on one shared H100.", "rev-vdW-DF2 relaxation of a slab in our DFT code, 5 runs (74 atoms): 46 to 190 s each on 16 vCPUs (AMD EPYC).", "rev-vdW-DF2 single point on a slab in our DFT code, with a search for lower electronic states, 4 runs (74 to 80 atoms): 24 to 526 s each on 16 vCPUs (AMD EPYC).", "a search for a fragment's poses with the learned potential PET-MAD (70 atoms): 112 s on 16 vCPUs (AMD EPYC).", "a search for a step's saddles with the learned potential PET-MAD, 2 runs (70 to 80 atoms): 476 to 3,085 s each on 16 vCPUs (AMD EPYC, Intel Xeon).", "a search for a fragment's poses among spectators with the learned potential PET-MAD (80 atoms): 420 s on 16 vCPUs (Intel Xeon).", "rev-vdW-DF2 search for a saddle and its ends in our DFT code, with the learned potential PET-MAD choosing the steps (80 atoms): 1,450 s on 16 vCPUs (Intel Xeon).", "r²SCAN+rVV10 single point on a slab in our DFT code, with a search for lower electronic states, 2 runs (74 to 80 atoms): 152 to 759 s each on 16 vCPUs (AMD EPYC, Intel Xeon).", "optB88-vdW single point on a slab in our DFT code, with a search for lower electronic states, 2 runs (74 to 80 atoms): 42 to 78 s each on 16 vCPUs (AMD EPYC).", "RPBE single point on a slab in our DFT code, with a search for lower electronic states, 2 runs (74 to 80 atoms): 41 to 56 s each on 16 vCPUs (AMD EPYC).", "rev-vdW-DF2 force constants of an adsorbate by finite differences in our DFT code (80 atoms): 508 s on 16 vCPUs (AMD EPYC)."]}